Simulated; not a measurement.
{"formula": "Ru2NbAl", "space_group": "Fm-3m", "property": "Seebeck coefficient against doping and temperature", "of": {"carriers": "holes"}, "method": {"name": "Boltzmann equation at a constant relaxation time, on HSE06's bands with spin–orbit coupling, as our own script fitted them to its levels and r²SCAN's", "program": "The DFT code and BoltzTraP2 26.3.1", "known_error": "In our tests on five undoped semimetals at 300 K, it had the wrong sign in two, and missed the measured coefficients by 8 to 79 μV/K, while it gave another, Fe₂VAl, a false gap of about 1 eV. In later tests with the DFT code on ScAs and WSi₂, whose bands overlap by over 1 eV, it had the right signs, and missed their small coefficients by up to 7 μV/K. Our only test on a doped crystal whose bands overlap by over 0.1 eV in r²SCAN was Cu₃SbSe₄, which is really a semiconductor, and there it missed measured coefficients by up to 370 μV/K."}, "notes": ["BoltzTraP2 interpolated the bands from 91 k-points that symmetry leaves distinct, and misses further points near the edges by about 2 meV.", "In an intermetallic compound of a transition metal, HSE06 can make the gap far too wide.", "The undoped values hang on the gap, and the coefficient above all on the assumption that electrons and holes have the same relaxation time.", "Each mass is that of one parabolic band with as many holes and the same conductivity or Seebeck coefficient. Those are of the holes alone, and count the undoped crystal's own among them.", "While one sign of carrier conducts, the coefficient depends on how the relaxation time changes with energy, and not on its length. The second set of values has scattering in proportion to the density of states, which in doped crystals missed measurements by more, nearly always falling short, and sometimes had the wrong sign.", "Doping only moves the Fermi level in the static crystal's bands, which is crude at 10²¹ per cm³. Phonon drag and polarons are left out, and whether the crystal can be so doped or so heated isn't calculated."], "caution": "Some of these results are doubtful; see the notes after them.", "values": {"net_doping_per_cm3": [1e+18, 1e+19, 1e+20, 1e+21], "seebeck_coefficient_microvolt_per_K": {"300 K": [370, 257, 107, 37], "600 K": [-11, 217, 192, 74], "900 K": [-2, 68, 230, 109]}, "seebeck_coefficient_with_scattering_by_density_of_states_microvolt_per_K": {"300 K": [234, 181, 58, 11], "600 K": [-122, 56, 112, 26], "900 K": [-99, -66, 113, 42]}, "conductivity_over_relaxation_time_1e18_per_ohm_m_s": {"300 K": [0.087, 0.78, 7.6, 73], "600 K": [0.83, 1.1, 7.7, 71], "900 K": [3.0, 3.0, 7.9, 69]}, "undoped_seebeck_coefficient_microvolt_per_K": {"300 K": -134, "600 K": -47, "900 K": -10}, "undoped_seebeck_coefficient_with_scattering_by_density_of_states_microvolt_per_K": {"300 K": -241, "600 K": -139, "900 K": -102}, "undoped_conductivity_over_relaxation_time_1e18_per_ohm_m_s": {"300 K": 0.045, "600 K": 0.85, "900 K": 3.0}, "undoped_carriers_of_each_sign_per_cm3": {"300 K": 2e+17, "600 K": 4.2e+18, "900 K": 1.6e+19}, "fermi_level_below_the_valence_band_top_eV": {"300 K": [-0.06, 0.01, 0.11, 0.37], "600 K": [-0.1, -0.05, 0.09, 0.36], "900 K": [-0.12, -0.1, 0.04, 0.34]}, "conductivity_mass_in_electron_masses": {"300 K": [0.36, 0.36, 0.37, 0.38], "600 K": [0.37, 0.37, 0.37, 0.39], "900 K": [0.37, 0.37, 0.38, 0.41]}, "seebeck_mass_in_electron_masses": {"300 K": [0.7, 0.72, 0.84, 1.3], "600 K": [0.88, 0.89, 0.98, 1.3], "900 K": [1.0, 1.0, 1.1, 1.3]}, "highest_power_factor_over_relaxation_time_1e10_W_per_m_K2_s": {"300 K": 12, "600 K": 41, "900 K": 81}, "doping_at_that_power_factor_per_cm3": {"300 K": 4e+20, "600 K": 6e+20, "900 K": 1e+21}, "seebeck_coefficient_at_that_power_factor_microvolt_per_K": {"300 K": 64, "600 K": 98, "900 K": 109}, "with_a_coefficient_of_at_least_100_microvolt_per_K": {"highest_power_factor_over_relaxation_time_1e10_W_per_m_K2_s": {"300 K": 9.0, "600 K": 41}, "doping_at_that_power_factor_per_cm3": {"300 K": 1e+20, "600 K": 5e+20}, "seebeck_coefficient_at_that_power_factor_microvolt_per_K": {"300 K": 101, "600 K": 100}}, "gap_of_these_bands_eV": 0.19}, "structure": {"cell": {"a": 6.154}, "sites": [["Ru", "8c", 0.25, 0.25, 0.25], ["Nb", "4a", 0, 0, 0], ["Al", "4b", 0.5, 0.5, 0.5]], "relaxed_in": "r²SCAN", "starting_structure": "a measured one from the Crystallography Open Database"}, "ground_state": {"method": "r²SCAN", "program": "dft", "energy_above_hull_meV_per_atom": 0, "magnetic_order": "none"}, "notes_on_the_results": {"notes": ["The bands are r²SCAN's, corrected by a fit to HSE06's own levels at 58 k-points. Near the edges the fit misses a point that is left out of it by about 6 meV, on average.", "The bands have a gap of 0.19 eV, against an overlap of 0.21 eV in r²SCAN with spin–orbit coupling.", "Within 0.3 eV of their top, the valence bands have maxima at Γ (one valley), at Γ (one valley, shared by 2 bands, 0.02 eV lower), at X (3 valleys, 0.15 eV lower) and at X (3 valleys, 0.19 eV lower). Valleys with a barrier of under 15 meV between them count as one.", "If the real crystal has a gap, even HSE06 may leave it too narrow or closed, since the structure was relaxed without one, which can move the bonds that set it.", "The undoped crystal's own electrons and holes change the coefficient by 10 μV/K or more up to 10¹⁸ per cm³ at 300 K, up to 10¹⁹ at 600 K and up to 10²⁰ at 900 K, and the second set's often at heavier doping and lower temperature too. Those values, of which some even have their sign reversed, hang on the gap, and on giving electrons and holes the same relaxation time.", "The highest power factor is sought among the dopings of 10¹⁷ to 10²¹ per cm³ that give the coefficient the carriers' own sign, and leave the Fermi level within 0.5 eV of the gap. At 900 K it is still rising at one of those limits. At 300 and 600 K its coefficient is under 100 μV/K in size, so the carriers' own conduction of heat would leave a poor thermoelectric."]}, "run_times": {"this_property": ["r²SCAN+SOC single point with band energies, 5 runs (4 atoms, 1,024 k-points): from 11 s (bands at 10 k-points) to 15 s (bands at 80 k-points) on 4 vCPUs (AMD EPYC), summing to 65 s.", "Gaussian-process model of a hybrid's correction to the bands, 3 runs: 1 to 2 s each on 4 vCPUs (AMD EPYC), summing to 4 s.", "HSE06+SOC single point with band energies, 2 runs (4 atoms, 5×5×5 k-mesh, light settings): 36 s (bands at 20 k-points) and 38 s (bands at 28 k-points) on 16 vCPUs (AMD EPYC).", "BoltzTraP2, band interpolation and Boltzmann transport (4 atoms, 5 bands, 91 irreducible k-points): 12 s on 4 vCPUs (AMD EPYC).", "BoltzTraP2, band interpolation and search for valleys (4 atoms, 5 bands, 91 irreducible k-points): 15 s on 4 vCPUs (AMD EPYC).", "Together these used 26 vCPU-minutes."]}}